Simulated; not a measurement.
{"formula": "Tl2SeO4", "space_group": "Pnma", "property": "the elastic constants, and the bulk, shear and Young's moduli", "method": {"name": "small strains, starting from the crystal as relaxed in BEEF-vdW", "program": "VASP 6.6.1", "run_in": "BEEF-vdW", "as_run": ["VASP strained the relaxed crystal, in BEEF-vdW."], "in_general": "The cell is strained slightly along each independent direction, its atoms are relaxed, and the elastic constants are read from the stresses, in the ground state's own method and magnetic order. The moduli are Hill's means for a dense polycrystal at 0 K. They say how a perfect crystal gives at first, and nothing of when it yields or breaks. Our DFT code, VASP or ABINIT gives the forces and stresses, and our own scripts fit the constants to them. Outside our DFT code they also relax the atoms, and they correct VASP's stress for its cutoff."}, "notes": ["VASP strained the relaxed crystal, in BEEF-vdW."], "caution": "Some of these results are doubtful; see the notes after them.", "values": {"bulk_modulus_in_GPa": null, "shear_modulus_in_GPa": null, "Young's_modulus_in_GPa": null}, "structure": {"cell": {"a": 8.315, "b": 6.113, "c": 11.908}, "sites": [["Tl", "4c", 0.0277, 0.25, 0.2128], ["Tl", "4c", 0.32, 0.25, 0.9207], ["Se", "4c", 0.288, 0.25, 0.5683], ["O", "4c", 0.2684, 0.25, 0.4273], ["O", "4c", 0.4811, 0.25, 0.6074], ["O", "8d", 0.1976, 0.0231, 0.6173]], "relaxed_in": "BEEF-vdW", "starting_structure": "a measured one from the Crystallography Open Database"}, "notes_on_the_results": {"notes": ["Stiffness: a strain of about 1% moves atoms by up to 0.16 Å, too far for the stresses to be taken as linear in it, so there are no reliable elastic constants. The crystal is very soft along that motion, or unstable. Atoms of the site O3 move furthest, one of them roughly along a, under the strain ε₁ = +1%, ε₄ = +1.5% (x along a and y in the plane of a and b).", "A linear fit to the stresses all the same gives, in GPa, C₁₁ = 21.2, C₁₂ = 8.3, C₁₃ = 6.8, C₂₂ = 31.3, C₂₃ = 9.9, C₃₃ = 15.1, C₄₄ = −2.2, C₅₅ = 6.9, C₆₆ = 4.2 (atoms relaxed under strains of about 1%, x along a and y in the plane of a and b). By those the crystal would be mechanically unstable. These numbers may be far off, and don't count as results."]}, "run_times": {"this_calculation": ["The learned potential PET-OMat, finite-difference Hessian to precondition DFT's relaxation, 6 runs (28 atoms): 16 to 19 s each on 4 vCPUs (AMD EPYC), summing to 1.7 min.", "VASP, BEEF-vdW relaxation in a fixed cell for the elastic constants, 6 runs (28 atoms, 36 k-points): from 13 min (4 steps) to 38 min (9 steps) on 32 vCPUs, summing to 2.2 h.", "Together these used 71 vCPU-hours."]}}